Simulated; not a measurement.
{"formula": "NbIr4Al5", "space_group": "P4/mmm", "property": "plasma frequency and Fermi velocity", "method": {"name": "r²SCAN", "program": "The DFT code and BoltzTraP2 26.3.1", "known_error": "In our tests on 28 metals, its plasma frequencies missed the measured ones by 13% in the median and were mostly too high, most of all in the magnets Fe and FeSn, at 1.7 and 2.6 times the measured."}, "notes": ["BoltzTraP2 interpolated the bands from 366 irreducible k-points. The sums over the Fermi surface are at 300 K, without spin–orbit coupling. The plasma frequency is Drude's, unscreened. All electrons are taken to have one mean free path λ, which isn't calculated. Correlations that make electrons heavier are left out."], "structure": {"cell": {"a": 2.964, "c": 15.995}, "sites": [["Nb", "1a", 0, 0, 0], ["Ir", "2g", 0, 0, 0.2153], ["Ir", "2g", 0, 0, 0.4056], ["Al", "1d", 0.5, 0.5, 0.5], ["Al", "2h", 0.5, 0.5, 0.1206], ["Al", "2h", 0.5, 0.5, 0.3098]], "relaxed_in": "r²SCAN", "starting_structure": "a calculated one from the Alexandria database"}, "values": {"plasma_frequency_eV": 4.14, "rms_fermi_velocity_1e5_m_per_s": 7.05, "resistivity_times_mean_free_path_1e-16_ohm_m2": 21.8, "lowest_plasma_frequency_eV": 3.95, "highest_plasma_frequency_eV": 4.24, "resistivity_times_mean_free_path_along_best_axis_1e-16_ohm_m2": 20.4, "resistivity_times_mean_free_path_along_worst_axis_1e-16_ohm_m2": 25.2}, "ground_state": {"method": "r²SCAN", "program": "dft", "energy_above_hull_meV_per_atom": 28, "magnetic_order": "none"}, "notes_on_the_results": {"notes": ["The plasma frequency is 4.24 eV in the ab plane and 3.95 along c, with a root mean square of 4.14. On their own k-mesh, these sums have 0.19 states per eV and atom at the Fermi level.", "The resistivity times λ is 20.4 × 10⁻¹⁶ Ω m² in the ab plane and 25.2 along c, with a harmonic mean of 21.8."]}, "run_times": {"this_property": ["r²SCAN single point with band energies (10 atoms, 507 k-points, bands at 63 k-points): 16 s on 4 vCPUs (AMD EPYC).", "r²SCAN single point with band energies, 4 runs (10 atoms, 507 k-points): from 8 s (bands at 156 k-points) to 10 s (bands at 320 k-points) on 16 vCPUs (AMD EPYC), summing to 35 s.", "BoltzTraP2, band interpolation and Boltzmann transport, 3 runs (10 atoms): from 10 s (7 bands, 63 irreducible k-points) to 19 s (9 bands, 366 irreducible k-points) on 4 vCPUs (AMD EPYC), summing to 43 s.", "Together these used 13 vCPU-minutes."]}}